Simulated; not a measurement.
{"formula": "InPO4·H2O", "space_group": "P-1", "property": "Bader charges", "method": {"name": "r²SCAN, with Bader's analysis of the density", "program": "our DFT code", "known_error": "In our tests on over 100 crystals, our DFT code's and VASP's mean charges of an element differed by 0.01 e in the median, and by about 0.3 e at most, in perchlorates, where our DFT code's match a calculation with all the electrons."}, "notes": ["Sites are numbered by element in the order of the structure's list, and are given only where an element's atoms differ by 0.05 e or more.", "A Bader charge is not an oxidation state: in a salt it's usually smaller, and in an alloy it also counts how the atoms share the space.", "Our own script averages the atoms' charges, and gives any maximum of the density on a bond between two like atoms of a non-metal or metalloid to those atoms.", "The remaining notes are on the crystal's structure and ground state.", "The gap in r²SCAN is typically 20 to 30% too narrow, by our tests."], "structure": {"cell": {"a": 5.452, "b": 5.532, "c": 6.565, "alpha": 97.46, "beta": 94.56, "gamma": 107.35}, "sites": [["In", "2i", 0.1402, 0.232, 0.2203], ["H", "2i", 0.4161, 0.8733, 0.7873], ["H", "2i", 0.407, 0.8533, 0.2529], ["P", "2i", 0.2317, 0.3762, 0.7446], ["O", "2i", 0.0842, 0.2709, 0.5307], ["O", "2i", 0.1391, 0.1605, 0.8816], ["O", "2i", 0.1715, 0.618, 0.8412], ["O", "2i", 0.4232, 0.0366, 0.2646], ["O", "2i", 0.4732, 0.5646, 0.2507]], "relaxed_in": "r²SCAN", "starting_structure": "a calculated one from the Alexandria database"}, "values": {"mean_charges_e": {"In": 2.13, "H": 0.65, "P": 3.88, "O": -1.46}, "charges_of_unlike_sites_e": {"O1": -1.52, "O2": -1.5, "O3": -1.51, "O4": -1.27, "O5": -1.52}, "mean_basin_volumes_Å3": {"In": 11.4, "H": 1.5, "P": 2.8, "O": 15.1}}, "ground_state": {"method": "r²SCAN", "program": "our DFT code", "energy_above_hull_meV_per_atom": 0, "magnetic_order": "none"}, "run_times": {"this_property": ["Our DFT code, r²SCAN single point with Bader charges (18 atoms, 216 k-points): 18 s on 16 vCPUs (Intel Xeon)."]}}